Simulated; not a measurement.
{"title": "The residual resistivity of Ni3Al (L12) with a long-range order of 0.49", "composition, at.%": {"Al": 25.0, "Ni": 75.0}, "the perfect crystal": "Ni3Al (L12), Pm-3m (221)", "series": ["The residual resistivity of Ni3Al (L12) as it loses its order", "The residual resistivity of aluminides with a long-range order of about 0.5"], "method": "The Kubo–Greenwood formula, summed by our own script on the levels and velocities of plane-wave PAW DFT in VASP 6.6.1, in PBEsol, r²SCAN and LDA, all on structures that PBEsol relaxed at 400 eV on 2×2×2 k-points. Each method has one self-consistent run on each cell, on 8 other inequivalent k-points, at 400 eV, with a Gaussian smearing of 0.1 eV and the PBE PAW datasets Al and Ni. The moments are collinear and began parallel, but were free to turn over, and no other magnetic order was tried. Each spin's resistivity is fitted alone, and the two are combined in parallel, as if no spin flipped. PBEsol comes first, since r²SCAN tends to overestimate metals' moments. Since weak moments are easily lost, each run's charge first settled without spin, and moments of 0.4 μB on each Ni then had 20 steps of plain mixing, before Pulay's. The atoms' relaxation lacked that care, and may have had smaller moments or none. A periodic cell conducts perfectly by itself, so each one's conductivity, as a mean over directions, was summed with an added scattering rate η of 0.1 to 0.5 eV (a Lorentzian's half width), and fitted to 1/(ρ + aη) + cη. The result is the cells' mean ρ, and the extrapolation is our own. The atoms are at rest, so it leaves out phonons, as well as grain boundaries, surfaces, spin–orbit coupling and localisation beyond the cell.", "structures found by": "Three supercells of different shapes each had 52 Al and 156 Ni sites. In each, 20 random atoms of each element swapped places. The long-range order is 1 less the shares of each element's sites that hold the other, so that 0 is random. Each cell was shaken and relaxed on the learned potential PET-MAD, and PBEsol then relaxed its atoms and its cell. The disorder is frozen in, and wasn't annealed. We didn't calculate whether the crystal would hold so much, or would hold it in this form, so a real film may instead have other defects, clusters or a second phase.", "our tests": "We compared about 680 of our results with about 3 defects for each 100 sites, in PBEsol, with the dilute limit by another method and program, which they needn't match exactly. In hosts with ample carriers, about 530 defects with no spin gave a median of 0.99 times that limit, with four fifths between 0.78 and 1.22 times, and all between 0.3 and 2.5. Another 70 weak scatterers, whose limit is under 5 µΩ·cm, gave 0.8 to 2.3 times, and 34 that were run with spin 0.2 to 1.9. In semimetals and other hosts with few carriers, 46 gave 0.1 to 3.3 times. That leaves out the cases that we call unresolved and ten whose guests lay in another place, and no larger amount was compared. The functionals share these errors, so their spread is no bound on them.", "lab check": "This method narrowly passed its lab check on crystals. r²SCAN (or PBEsol, for three with moments) was off by a factor of 1.32 on average, where our limit for passing is 1.35, against the measured residual resistivities of 21 crystals with 2 to 26% of vacancies or solutes. It gave 0.6 to 1.3 times the measured value, but 3.5 times for one nitride whose perfect crystal is unstable. It put in the right order all ten pairs that differ only in amount, and whose measured values differ by over 20%. None had interstitials or exchanged atoms, and none was of NiAl, TiN, Ru, Mo, Rh or Ir.", "doubts": ["Its moments began parallel, and its electrons' spins never flip. Unaligned moments or spin–orbit coupling could raise the value. r²SCAN tends to overestimate metals' moments.", "Some of these results are doubtful; see the notes after them."], "results": {"PBEsol": {"the residual resistivity, in µΩ·cm": 65.9, "the same from each cell alone, µΩ·cm": [63.7, 71.7, 62.2], "the same from η of 0.2 to 0.6 eV, µΩ·cm": 69.5, "the same for each spin alone, along the starting moments and against them, as a mean over the cells with spin, µΩ·cm": [120, 140], "the same for the perfect crystal, which should give zero, µΩ·cm": 3.1, "the perfect crystal's for each spin alone, µΩ·cm": [5.5, 7.1], "the perfect crystal's states there": 0.9}, "r²SCAN": {"the residual resistivity, in µΩ·cm": 61.1, "the same from each cell alone, µΩ·cm": [61.4, 63.9, 57.9], "the same from η of 0.2 to 0.6 eV, µΩ·cm": 67.8, "the same for each spin alone, along the starting moments and against them, as a mean over the cells with spin, µΩ·cm": [88, 200], "the same for the perfect crystal, which should give zero, µΩ·cm": 2.1, "the perfect crystal's for each spin alone, µΩ·cm": [3.9, 4.8], "the perfect crystal's states there": 0.55}, "LDA": {"the residual resistivity, in µΩ·cm": 65.1, "the same from each cell alone, µΩ·cm": [63.4, 71.5, 60.5], "the same from η of 0.2 to 0.6 eV, µΩ·cm": 68.7, "the same for each spin alone, along the starting moments and against them, as a mean over the cells with spin, µΩ·cm": [130, 130], "the same for the perfect crystal, which should give zero, µΩ·cm": 4.2, "the perfect crystal's for each spin alone, µΩ·cm": [8.0, 8.7], "the perfect crystal's states there": 1.2}}, "the methods' range, as % of their mean": 7, "the relaxed cells, in PBEsol": {"density, g/cm³": 7.68, "the perfect crystal's density, g/cm³": 7.77, "swelling over the perfect crystal with as many sites, % by volume (unsure by 0.5 points or more)": 1.1, "the largest principal strain of any cell against the perfect crystal, at equal volumes, % (unsure by up to 2 points)": 1.5, "shortest and typical distance from an atom of the first element to the nearest of the second, Å": {"Al–Al": [2.52, 2.64], "Al–Ni": [2.32, 2.41], "Ni–Ni": [2.39, 2.44]}}, "the first cell": {"vectors, Å": [[-0.014, -10.641, -7.124], [0.009, -7.099, 10.695], [-13.895, -0.007, -0.017]]}, "notes_on_the_results": {"doubts": ["Any ferromagnetism of this crystal is weak, depends on the functional, and may not be the real crystal's."]}, "run_times": ["relaxations with the learned potential PET-MAD, and not DFT, 4 runs (208 atoms): 27 to 49 s each on 4 vCPUs (AMD EPYC, Intel Xeon).", "PBEsol test for moments, in VASP, 4 runs (208 atoms): 2,440 to 4,313 s each on 32 vCPUs (AMD EPYC, Intel Xeon).", "PBEsol relaxation, in VASP, 4 runs (208 atoms): 1,809 to 6,867 s each on 32 vCPUs (AMD EPYC, Intel Xeon).", "r²SCAN single point with optical matrix elements, in VASP, 6 runs (208 atoms): 10,197 to 31,973 s each on 32 vCPUs (AMD EPYC, Intel Xeon).", "PBEsol single point with optical matrix elements, in VASP, 6 runs (208 atoms): 5,162 to 10,419 s each on 32 vCPUs (AMD EPYC, Intel Xeon).", "LDA single point with optical matrix elements, in VASP, 6 runs (208 atoms): 4,674 to 9,458 s each on 32 vCPUs (AMD EPYC, Intel Xeon)."]}